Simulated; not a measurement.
{"step": "Ir(CH2CHCH2)(CO)3* + H* → Ir(CO)3* + CH3CHCH2*", "face": "IrSi(011)", "about": "Part of a network of reactions for the thermal atomic layer deposition of IrSi on itself. The slab was cut from the crystal at rev-vdW-DF2's lattice (a = 5.556, b = 3.295, c = 6.265 Å), and is 7.4 Å thick, with its lowest 50% of atoms held and Si outermost. In rev-vdW-DF2 it had the lowest surface energy, by only 1 to 3%, of 38 endings of 9 low-index faces that aren't polar, each in its smallest cell, at chemical potentials midway between those of the film's equilibria with its two neighbouring solids. In rev-vdW-DF2's tests of this slab with Cl, CO and an adatom, a finer k-mesh than the energies' moved an energy of adsorption by up to 0.03 eV (1.6%), and more held layers by 0.07 eV (4.1%), where the percentages are of those energies' mean size.", "method": "Plane-wave PAW DFT in our DFT code. rev-vdW-DF2 made the structures and vibrations, from starts that learned potentials proposed, and r²SCAN+rVV10, optB88-vdW and RPBE are single points on those structures. optB88-vdW is close kin to rev-vdW-DF2, so their agreement shows little, and RPBE has no dispersion, so it binds large fragments too weakly. A star marks what is adsorbed. Each fragment is alone in its cell on a clean face, where a film that grows is crowded and rough. Energies are electronic, with no zero-point energy unless they say so. The slab is Ir48Si48, with its lowest 48 atoms held, in a cell of 1.57 nm² by 25 Å, with a dipole correction. Its k-mesh is 2×2 shifted for structures and 2×2 shifted for energies, which are extrapolated from a Gaussian smearing of 0.2 eV. Each energy had a search for lower electronic states. rev-vdW-DF2's also tested for a magnet, and the other methods have spin only where it found one. Wavenumbers are with the slab held still, so by the reduced mass the stretch of a bond to one of its atoms is too low, by up to about half where that atom is much the lighter. Reactants and products are each at their lowest found, and apart, from runs that aren't among those timed here. For a metal complex that any cycle doses, a whole silane, H2, O2, O3 and N2O, that is only among the forms in which it lands from the gas. Atoms count as bonded within 1.22 times the sum of their covalent radii plus 0.1 Å, and hollows of different stacking aren't told apart.", "search": "The learned potential PET-MAD began 192 scans, and refined the lowest, which it also tried at 72 other places. Another learned potential climbed from 32 copies of the lowest tops. DFT tried 2 of the lowest paths, and a lower one may exist. Moves between sites and conformers are taken to be faster than the step. One calculator jumped between all these structures, which is the likely cause of any warning on its trajectory's energy. This is a second and harder search, whose top is given in place of the first one's.", "known_errors": ["Against 15 barriers of small molecules on Ru, Rh, Ir and NiAl, derived from measurements (three are those of functionals that match molecular beams, one of them RPBE), the mean absolute error was 0.41 eV (46% of the mean size) in rev-vdW-DF2, 0.50 (55%) in r²SCAN+rVV10, 0.35 (39%) in optB88-vdW and 0.16 (18%) in RPBE. On average rev-vdW-DF2 put the 7 from the gas 0.56 eV (77%) too low, the 5 splittings on the surface 0.29 eV (31%) too low and the 3 recombinations 0.28 eV (22%) too high. In rev-vdW-DF2, 29 differences between them of over 0.2 eV (0.87 on average) were 58% off, and 86% had the right sign. So rev-vdW-DF2 missed our pass mark (0.2 eV and 25%, with differences under 50% off and 85% right in sign). RPBE met it. Trends between faces are barely tested. No measured case had a halogen, a precursor or a large ligand, or was on Mo or a silicide.", "In all 26 whole reactions that were checked against tabulated enthalpies (of metal halides, carbonyls and RuO₄), all four methods put the way from the gaseous precursor to the film too far uphill, by a mean 1.6 to 1.9 eV a molecule (47% to 57% of the mean size). Their spread doesn't show this error, and how it's shared among the steps is unknown.", "A random 162 steps were searched again on PET-MAD alone, about three times as hard and from another seed. In rev-vdW-DF2 its top was over 0.1 eV lower (about 14% of a typical barrier) in 24, and that much higher in 11. Only 10 of the lower ones were converged saddles that lead to the products, and those were at most 0.5 eV lower.", "As a test of the program alone, VASP made r²SCAN+rVV10 single points on the same structures for 1099 steps of smaller fragments without spin. Its barriers differed from our DFT code's by a mean 0.004 eV (0.6% of their mean size), and by at most 0.03."], "outcome": "The top is a saddle that was converged on DFT's forces, with a negative curvature along its mode. DFT relaxations from its two sides gave the structures before and after it. Those could stop at 0.05 eV/Å, so either may be a shelf and no true minimum.", "reaction_energy_eV": {"rev-vdW-DF2": -0.9, "r²SCAN+rVV10": -0.86, "optB88-vdW": -0.83, "RPBE": -1.0, "range": "0.17 eV, 19% of their mean size (0.07 eV without RPBE)", "signs": "agree"}, "in_rev-vdW-DF2": {"apart": {"Ir(CH2CHCH2)(CO)3*": "Ir to 1 Ir and 1 Si; C to 1 Si; C to 1 Ir; O to 1 Si", "H*": "H to 1 Ir", "Ir(CO)3*": "Ir to 4 Ir and 2 Si; C to 1 Ir (×2); O to 1 Si", "CH3CHCH2*": "C to 1 Si; C to 1 Ir"}, "along_the_path": {"before": {"eV_against_the_top_on_the_structures_mesh": -0.24, "parting_Ir1–C7_Å": 2.25, "forming_C2–H16_Å": 2.56, "bonded": "Ir to 2 Ir and 2 Si; C to 1 Ir; H to 1 Ir"}, "top": {"eV_against_the_top_on_the_structures_mesh": 0.0, "parting_Ir1–C7_Å": 2.36, "forming_C2–H16_Å": 1.48, "bonded": "Ir to 2 Ir and 2 Si; C to 1 Ir; H to 1 Ir"}, "after": {"eV_against_the_top_on_the_structures_mesh": -1.02, "parting_Ir1–C7_Å": 5.69, "forming_C2–H16_Å": 1.1, "bonded": "Ir to 2 Ir and 2 Si; C to 1 Si; C to 1 Ir"}}, "at_the_top": {"bonds_to_the_slab_Å": {"Ir1–Si(s)": [2.51, 2.54], "Ir1–Ir(s)": [2.87, 2.89], "C10–Ir(s)": [1.96], "H16–Ir(s)": [1.77]}, "own_bonds_Å": {"C2–C5": 1.39, "Ir1–C7": 2.36, "C5–C7": 1.44, "Ir1–C10": 2.25, "C10–O11": 1.18, "Ir1–C12": 1.92, "C12–O13": 1.15, "Ir1–C14": 1.91, "C14–O15": 1.15}, "bader_charge_e": -0.36, "bader_charges_e": {"Ir1": 0.18, "C2": -0.07, "C5": -0.0, "C7": -0.12, "C10": 0.8, "O11": -1.1, "C12": 0.98, "O13": -1.09, "C14": 0.96, "O15": -1.11}, "work_function_eV": {"clean": 4.95, "with_it": 4.68}, "d_band_centre_of_the_bonded_atoms_when_clean_eV": -2.1, "largest_move_of_a_slab_atom_Å": 0.34, "wavenumbers_cm-1": "690i 42 50 54 65 79 87 93 95 110 124 131 202 219 316 337 364 376 407 420 443 448 467 485 491 515 590 731 818 871 928 998 1036 1067 1153 1206 1277 1382 1439 1526 1791 1988 2025 3002 3017 3033 3077 3107", "structure_Å": "Ir1 0.00 0.00 1.84; C2 0.86 4.05 2.61; H3 1.95 4.10 2.61; H4 0.35 5.01 2.73; C5 0.26 2.91 3.14; H6 -0.81 2.97 3.39; C7 0.89 1.63 3.30; H8 0.58 1.11 4.21; H9 1.97 1.62 3.16; C10 2.13 -0.55 1.37; O11 3.03 -0.65 2.13; C12 0.13 -1.37 3.17; O13 0.22 -2.14 4.02; C14 -1.76 0.60 2.24; O15 -2.80 0.91 2.65; H16 0.74 3.99 1.14; Ir(s) 1.56 -0.55 -0.50; Ir(s) -1.19 0.39 -0.77; Si(s) 0.70 1.68 0.07; Si(s) -0.58 -1.77 0.15; Ir(s) 1.00 3.90 -0.61"}}, "run_times": ["a search for a fragment's poses with the learned potential PET-MAD (111 atoms): 3,388 s on 16 vCPUs (AMD EPYC).", "a search for a step's saddles with the learned potential PET-MAD (112 atoms): 10,527 s on 16 vCPUs (Intel Xeon).", "rev-vdW-DF2 search for a saddle and its ends in our DFT code, with the learned potential PET-MAD choosing the steps (112 atoms): 4,384 s on 16 vCPUs (Intel Xeon).", "rev-vdW-DF2 relaxation of a slab in our DFT code (96 atoms): 55 s on 16 vCPUs (AMD EPYC).", "rev-vdW-DF2 single point on a slab in our DFT code, with a search for lower electronic states, 3 runs (96 to 112 atoms): 29 to 273 s each on 16 vCPUs (AMD EPYC).", "r²SCAN+rVV10 single point on a slab in our DFT code, with a search for lower electronic states, 2 runs (96 to 112 atoms): 116 to 173 s each on 16 vCPUs (AMD EPYC).", "optB88-vdW single point on a slab in our DFT code, with a search for lower electronic states, 2 runs (96 to 112 atoms): 31 to 35 s each on 16 vCPUs (AMD EPYC).", "RPBE single point on a slab in our DFT code, with a search for lower electronic states, 2 runs (96 to 112 atoms): 21 to 33 s each on 16 vCPUs (AMD EPYC).", "searches for saddles and their ends with a learned potential, and not DFT (112 atoms): 40 s on one shared H100.", "rev-vdW-DF2 force constants of an adsorbate by finite differences in our DFT code, 3 runs (112 atoms): 1,182 to 2,152 s each on 16 vCPUs (Intel Xeon)."]}